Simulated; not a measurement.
{"material": "A free film of polar orthorhombic (Pca2₁) Hf0.5Zr0.5O2 with (110) faces, 8 layers of cations thick, at its crystal's own lattice, with 3 × (NH3 taken up) on each face of the cell", "series": ["A free film of polar orthorhombic (Pca2₁) Hf0.5Zr0.5O2 with (110) faces, 8 layers of cations thick, at its crystal's own lattice, with both faces ended alike. What changes is the ending.", "A free film of a compound in the phase polar orthorhombic (Pca2₁) with (110) faces, 8 layers of cations thick, at its crystal's own lattice, with 3 × (NH3 taken up) on each face of the cell. What changes is the compound.", "A free film of Hf0.5Zr0.5O2 with faces that come from the fluorite cube's {110}, 8 layers of cations thick, at its crystal's own lattice, with 3 × (NH3 taken up) on each face of the cell. What changes is the phase and its face.", "A free film of polar orthorhombic (Pca2₁) Hf0.5Zr0.5O2 with (110) faces, 8 layers of cations thick, at its crystal's own lattice, with n × (NH3 taken up) on each face of the cell. What changes is the number n."], "method": "Plane-wave PAW DFT in VASP 6.6.1, with static nuclei and a 600 eV cutoff, on a neutral periodic film of Zr8Hf8O32H18N6 with 14 Å of vacuum and a dipole correction. It was cut from the crystal's r²SCAN+rVV10 structure (indexed on a cell of 5.249, 5.038 and 5.061 Å at 90.0°, 90.0° and 90.0°), with a face of 5.061 × 7.274 Å at 90.0°. Hf and Zr fill alternate planes, which cross the film. Energies are on a 2×1 k-mesh that is shifted off Γ. Levels are on a 2×2 one with Γ, which can miss a band's edge, and so are HSE06's energies, as differences from r²SCAN+rVV10's. One-shot HSE06 is HSE06's energy and levels on r²SCAN+rVV10's orbitals, without self-consistency. There is no vibrational energy, substrate or electrode. The learned potential PET-MAD, with an electrostatic term of ours, relaxed 1079 arrangements of a face on 1 cut of the crystal, with the inside held, and then 48 whole films. With its steps, r²SCAN+rVV10 relaxed 3 structures, and this is the lowest that keeps the phase. The others ended +0.05 and +0.06 eV from it. No larger cell was searched, and no other phase unless the film fell into it. Every atom was free, with no symmetry. The other functionals' values are single points on that structure and on its crystal's. By our own marks, a film keeps its phase if at most a twentieth of its middle layers' bonds break, as few are new, and as vectors they lie within 0.35 Å of the crystal's on average. A bond that moves by over 1.2 Å counts as broken.", "known_errors": ["r²SCAN+rVV10's adsorption energies of water, with no vibrations, against 10 heats measured on oxides' powders: 39% off on average (our mark is 25%), and 10 are too large in size; the changes between them are 59% off (mark 50%), and 26 of 33 go the right way. This missed our marks.", "r²SCAN+rVV10's adsorption energies of water and ammonia, with no vibrations, against 6 from thermal desorption off single faces of TiO2 and MgO: 24% off on average (our mark is 25%), and 5 are too large in size; the changes between them are 40% off (mark 50%), and 6 of 6 go the right way. This met our marks.", "r²SCAN+rVV10's surface energies with water, against 7 measured on powders: 62% off on average (our mark is 25%), and 0 are too large in size; the changes between them are 92% off (mark 50%), and 13 of 17 go the right way. This missed our marks.", "The crystals' ionisation energies in HSE06, one-shot or self-consistent, against 9 from photoemission on oxides and GaN: 7% off on average (our mark is 10%), and 3 are too large in size; the changes between them are 71% off (mark 50%), and 24 of 27 go the right way. This missed our marks.", "A search with twice the effort, from another seed, found a lower form, by over 0.02 J/m², in 3 of 34 films with an ending or moved ions that keep their phase. The largest gain was 0.09 J/m², or 8% of their mean surface energy.", "The records give the forms so found, but a film with no such start may have missed as much.", "With hydrogen on the faces, the levels depend on which of several nearly tied arrangements is lowest. In 33 of our first 94 watered films with several forms, those within 0.1 eV of each other differed by over 0.5 eV in the vacuum's step, and by up to 1.9 eV, or 30% of an ionisation energy.", "In PBEsol, Quantum ESPRESSO's energies for each area differ from VASP's by 1.1% on average, in 82 of our bare films.", "On average over the 306 of our bare Hf0.5Zr0.5O2 films that had both, one-shot HSE06 differs from self-consistent HSE06 by 0.2% in the energy for each area, +0.05 eV (+0.6%) in the ionisation energy and +0.13 eV (+2.4%) in the gap."], "doubts": ["Some of these results are doubtful; see the notes after them."], "thickness_at_the_crystal's_density_nm": 1.45, "r²SCAN+rVV10_phase": "Of the 78 bonds that its middle has as cut, it has broken 0, and it has made 0 new. As vectors they lie 0.05 Å from the crystal's. The coordination there is 6.8. So it keeps its phase.", "energies": {"about": "The film's energy over that of its crystal and the gases, for the area of its two faces, so it's their mean. The cell takes up 6 NH3, as free molecules at 0 K.", "surface_energy_J_per_m2": {"r²SCAN+rVV10": 0.316, "r²SCAN": 0.283, "PBEsol": 0.187, "LDA": -0.031, "one-shot HSE06": 0.319, "spread_as_percent_of_the_main_value": 111}, "the_compound's_usual_phase": "monoclinic (P2₁/c)", "the_film's_energy_over_that_phase's_crystal_and_the_gases_meV_per_cation": {"r²SCAN+rVV10": 130.2, "r²SCAN": 136.6, "PBEsol": 109.6, "LDA": 34.9, "one-shot HSE06": 158.4}, "its_own_crystal's_part_of_that_meV_per_cation": {"r²SCAN+rVV10": 39.3, "r²SCAN": 55.3, "PBEsol": 55.8, "LDA": 43.9, "one-shot HSE06": 66.7}, "coverage": "8.15 × (NH3 taken up) per nm²", "energy_of_the_change_from_the_bare_film_eV": {"for": "each (NH3 taken up)", "r²SCAN+rVV10": -1.261, "r²SCAN": -1.103, "PBEsol": -1.075, "LDA": -1.39, "one-shot HSE06": -0.975, "methods_agree_on_the_sign": "yes"}}, "r²SCAN+rVV10_stress": {"about": "The film's stress beyond its crystal's, as the mean of its two faces. It's positive where a face would shrink, and x is along the cell's first axis.", "surface_stress_N_per_m": {"xx": -1.91, "yy": 0.52, "xy": -0.01}}, "r²SCAN+rVV10_polarisation": {"cations'_mean_shift_against_the_anions_along_x_y_and_the_normal_A": {"in_the_crystal": [-0.289, 0.0, 0.0], "in_the_film's_middle": [-0.279, 0.0, 0.0]}, "about_that_shift": "The film's is the crystal's, plus the mean change in each middle cation's offset from the centre of the 8 anions that are its nearest in the unstrained crystal.", "that_shift_in_the_middle_along_the_crystal's_as_percent_of_it": 96}, "levels_eV": {"the_top's_vacuum_over_the_bottom's": {"r²SCAN+rVV10": 0.01, "r²SCAN": 0.01, "PBEsol": 0.01, "LDA": 0.01}, "about_the_edges": "Against the vacuum beside each face. The film's own edges are its last filled and first empty levels, wherever in the film they lie. The crystal's edges are those of the bulk, placed by the mean potential at the middle layers' cations, so they leave out surface states and confinement.", "the_film's_own_edges": {"r²SCAN+rVV10": {"top": {"ionisation_energy": 5.25, "electron_affinity": 0.83}, "bottom": {"ionisation_energy": 5.25, "electron_affinity": 0.83}, "gap": 4.42}, "one-shot HSE06": {"top": {"ionisation_energy": 5.96, "electron_affinity": 0.73}, "bottom": {"ionisation_energy": 5.96, "electron_affinity": 0.73}, "gap": 5.23}}, "the_crystal's_edges": {"r²SCAN+rVV10": {"top": {"ionisation_energy": 5.43, "electron_affinity": 0.85}, "bottom": {"ionisation_energy": 5.43, "electron_affinity": 0.84}, "gap": 4.58}, "one-shot HSE06": {"top": {"ionisation_energy": 6.18, "electron_affinity": 0.35}, "bottom": {"ionisation_energy": 6.18, "electron_affinity": 0.35}, "gap": 5.83}}, "change_in_the_crystal's_ionisation_energy_from_the_bare_film_as_the_faces'_mean": {"r²SCAN+rVV10": -0.73, "one-shot HSE06": -0.73, "methods_agree_on_the_sign": "yes"}}, "r²SCAN+rVV10_structure": {"about": "Coordinations are Hoppe's effective ones, with their weighted bond lengths. An anion's charge is Bader's, with its hydrogens'. A face's anions are those down to 1.2 Å under its outer layer of cations.", "space_group_within_0.05_A": "P2_1", "its_cut_leaves_two_like_faces": true, "the_crystal": {"coordination": 6.8, "bond_A": 2.139, "bader_charge_e": 2.67, "anions": ["4 O on 3 cations at 2.11 Å, -1.33 e", "4 O on 4 cations at 2.18 Å, -1.34 e"]}, "layers_of_cations_from_the_top": {"coordination": [6.4, 6.6, 6.8, 6.8, 6.8, 6.8, 6.6, 6.4], "bond_A": [2.125, 2.141, 2.135, 2.139, 2.139, 2.135, 2.141, 2.125], "bader_charge_e": [2.63, 2.66, 2.67, 2.67, 2.67, 2.67, 2.66, 2.63]}, "spacings_between_them_A": [1.488, 2.099, 1.555, 2.074, 1.555, 2.1, 1.487], "their_changes_from_the_crystal's_percent": [-5.6, 2.0, -1.3, 0.8, -1.3, 2.0, -5.7], "each_face's_anions_and_any_foreign_ones_inside": {"top": ["1 NH2 on 2 cations at 2.30 Å, -0.62 e", "1 NH3 on 0 cations, -0.00 e", "1 NH3 on 1 cation at 2.32 Å, +0.06 e", "4 O on 3 cations at 2.11 Å, -1.32 e", "1 OH on 1 cation at 2.07 Å, -0.72 e"], "bottom": ["1 NH2 on 2 cations at 2.30 Å, -0.62 e", "1 NH3 on 0 cations, -0.00 e", "1 NH3 on 1 cation at 2.32 Å, +0.06 e", "4 O on 3 cations at 2.11 Å, -1.32 e", "1 OH on 1 cation at 2.07 Å, -0.72 e"]}, "cell_A": [[5.061, 0.0, 0.0], [0.0, 7.274, 0.0], [0.0, 0.0, 33.8]], "fractional_positions": {"H": "0.2864 0.5442 0.7928; 0.0312 0.6070 0.7664; 0.8352 0.2905 0.7619; 0.5978 0.7621 0.7615; 0.5099 0.2664 0.7609; 0.7021 0.0857 0.7519; 0.2863 0.5214 0.7440; 0.1397 0.0425 0.7181; 0.2128 0.2579 0.7124; 0.7136 0.9875 0.2877; 0.6404 0.2030 0.2819; 0.7869 0.7244 0.2560; 0.2032 0.1599 0.2482; 0.0108 0.9793 0.2391; 0.0992 0.4835 0.2385; 0.3361 0.9551 0.2382; 0.5316 0.6390 0.2337; 0.7864 0.7017 0.2072", "N": "0.1740 0.5086 0.7691; 0.6815 0.2252 0.7480; 0.1241 0.1493 0.6988; 0.6250 0.0962 0.3013; 0.1825 0.0204 0.2520; 0.6743 0.7374 0.2309", "O": "0.7323 0.8101 0.7443; 0.4916 0.5134 0.6933; 0.9786 0.5062 0.6857; 0.6153 0.0112 0.6706; 0.1086 0.8074 0.6589; 0.4927 0.3035 0.6300; 0.9948 0.2734 0.6295; 0.5856 0.6908 0.6282; 0.0963 0.6063 0.5870; 0.5000 0.0045 0.5864; 0.9999 0.9819 0.5829; 0.6096 0.4888 0.5598; 0.1125 0.2789 0.5476; 0.4948 0.7826 0.5245; 0.6079 0.1579 0.5214; 0.9953 0.7638 0.5211; 0.4955 0.4820 0.4790; 0.1080 0.0878 0.4786; 0.9950 0.4631 0.4756; 0.6127 0.9669 0.4524; 0.1095 0.7570 0.4402; 0.5001 0.2639 0.4171; 0.0001 0.2412 0.4137; 0.5965 0.6395 0.4130; 0.0859 0.5547 0.3718; 0.4954 0.9723 0.3706; 0.9931 0.9422 0.3700; 0.6094 0.4382 0.3411; 0.1159 0.2344 0.3294; 0.4792 0.7394 0.3143; 0.9921 0.7323 0.3068; 0.2336 0.4356 0.2557", "Zr": "0.7409 0.7432 0.6848; 0.2546 0.0445 0.6366; 0.7481 0.2395 0.5787; 0.2443 0.5283 0.5290; 0.7444 0.7174 0.4711; 0.2483 0.0063 0.4213; 0.7550 0.2011 0.3635; 0.2415 0.5024 0.3153", "Hf": "0.7359 0.2834 0.6809; 0.2448 0.5299 0.6411; 0.7455 0.7567 0.5747; 0.2468 0.0114 0.5324; 0.7469 0.2344 0.4676; 0.2458 0.4891 0.4253; 0.7452 0.7157 0.3590; 0.2365 0.9621 0.3192"}}, "notes_on_the_results": {"doubts": ["Some of its molecules are on no cation, and can turn at little cost, so its levels and the vacuum's step are those of just one of many nearly tied arrangements."]}, "run_times": ["a crystal's r²SCAN+rVV10 relaxation in VASP, with steps from PET-MAD, 2 runs (12 atoms): 219 to 255 s each on 16 vCPUs (AMD EPYC).", "a search of the faces with the learned potential PET-MAD, 5 runs (48 to 72 atoms): 135 to 905 s each on 16 vCPUs (AMD EPYC, Intel Xeon).", "a film's r²SCAN+rVV10 relaxation in VASP, with steps from PET-MAD, 4 runs (48 to 72 atoms): 415 to 1,254 s each on 16 vCPUs (AMD EPYC, Intel Xeon).", "relaxations with the learned potential PET-MAD, 4 runs (48 to 72 atoms): 44 to 72 s each on 8 vCPUs (Intel Xeon).", "a film's single points in VASP, in r²SCAN+rVV10, r²SCAN, PBEsol and the LDA, with Bader's charges by critic2, 2 runs (48 to 72 atoms): 600 to 937 s each on 16 vCPUs (AMD EPYC).", "a film's one-shot HSE06 single point in VASP, after one in r²SCAN+rVV10, 2 runs (48 to 72 atoms): 728 to 1,188 s each on 16 vCPUs (AMD EPYC).", "a crystal's single points in VASP, in r²SCAN+rVV10, r²SCAN, PBEsol and the LDA, with Bader's charges by critic2 (12 atoms): 133 s on 8 vCPUs (AMD EPYC).", "a crystal's one-shot HSE06 single point in VASP, after one in r²SCAN+rVV10, 3 runs (12 atoms): 177 to 210 s each on 8 vCPUs (AMD EPYC).", "a crystal's single points in VASP, in r²SCAN+rVV10, r²SCAN, PBEsol and the LDA, with Bader's charges by critic2, 2 runs (12 atoms): 215 to 322 s each on 16 vCPUs (AMD EPYC).", "a film's HSE06 single point in VASP, after one in r²SCAN+rVV10 (48 atoms): 4,729 s on 32 vCPUs (AMD EPYC).", "a crystal's HSE06 single point in VASP, after one in r²SCAN+rVV10 (12 atoms): 884 s on 32 vCPUs (AMD EPYC).", "a molecule's r²SCAN+rVV10 relaxation in VASP, and its single points in the other functionals (4 atoms): 344 s on 16 vCPUs (Intel Xeon)."]}